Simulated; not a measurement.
{"formula": "La6RuAu2", "space_group": "P2_1/c", "property": "plasma frequency and Fermi velocity", "method": {"name": "r²SCAN", "program": "The DFT code and BoltzTraP2 26.3.1", "known_error": "In our tests on 28 metals, its plasma frequencies missed the measured ones by 13% in the median and were mostly too high, most of all in the magnets Fe and FeSn, at 1.7 and 2.6 times the measured."}, "notes": ["BoltzTraP2 interpolated the bands from 5642 irreducible k-points. The sums over the Fermi surface are at 300 K, without spin–orbit coupling. The plasma frequency is Drude's, unscreened. All electrons are taken to have one mean free path λ, which isn't calculated. Correlations that make electrons heavier are left out."], "values": {"plasma_frequency_eV": 1.69, "rms_fermi_velocity_1e5_m_per_s": 1.95, "resistivity_times_mean_free_path_1e-16_ohm_m2": 35.8, "lowest_plasma_frequency_eV": 1.59, "highest_plasma_frequency_eV": 1.78, "resistivity_times_mean_free_path_along_best_axis_1e-16_ohm_m2": 31.8, "resistivity_times_mean_free_path_along_worst_axis_1e-16_ohm_m2": 41.3}, "structure": {"cell": {"a": 7.154, "b": 7.592, "c": 12.45, "beta": 120.77}, "sites": [["La", "4e", 0.1103, 0.0356, 0.2501], ["La", "4e", 0.248, 0.6892, 0.0699], ["La", "4e", 0.3682, 0.1931, 0.0606], ["Ru", "2a", 0, 0, 0], ["Au", "4e", 0.3201, 0.099, 0.7707]], "relaxed_in": "r²SCAN", "starting_structure": "a calculated one from the Alexandria database"}, "ground_state": {"method": "r²SCAN", "program": "dft", "energy_above_hull_meV_per_atom": 41, "magnetic_order": "none"}, "notes_on_the_results": {"notes": ["The plasma frequency is 1.78 eV along b, 1.71 at 8° from the normal to the ab plane and 1.59 at 8° from a, with a root mean square of 1.69. On their own k-mesh, these sums have 0.93 states per eV and atom at the Fermi level.", "The resistivity times λ is 31.8 × 10⁻¹⁶ Ω m² along b, 35.6 at 2° from the normal to the ab plane and 41.3 at 2° from a, with a harmonic mean of 35.8."]}, "run_times": {"this_property": ["r²SCAN single point with band energies, 16 runs (18 atoms, 90 k-points): from 24 s (bands at 44 k-points) to 6.9 min (bands at 1,021 k-points) on 16 vCPUs, summing to 43 min.", "BoltzTraP2, band interpolation and Boltzmann transport, 5 runs (18 atoms, 12 bands): from 2 s (44 irreducible k-points) to 18 s (2,042 irreducible k-points) on 4 vCPUs (Intel Xeon), summing to 29 s.", "BoltzTraP2, band interpolation and Boltzmann transport (18 atoms, 12 bands, 5,642 irreducible k-points): 79 s on 32 vCPUs (AMD EPYC).", "Together these used 12 vCPU-hours."]}}